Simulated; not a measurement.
{"material": "amorphous Fe₅₈Nb₂₀Cr₁₁Sc₁₁", "nominal_atomic_percent": {"Cr": 11.0, "Fe": 58.0, "Nb": 20.0, "Sc": 11.0}, "how_its_cells_were_made": "The learned potential PET-OMat-S 1.0 cooled 4 melts of about 100 atoms (starting temperature 1700 to 1900 K) at 13 to 15 K/ps, with its pressure corrected to DFT's, to 45% of their starting temperature, and then to 300 K in a few ps. VASP, in r²SCAN at one k-point, with collinear spin from a ferromagnetic start, then relaxed each glass's atoms and volume at 0 K. So fast a quench leaves more disorder than a real glass has, and the composition may really crystallise or unmix.", "cell": "Number 1 of 4. One cell's values scatter about the glass's.", "atoms_in_the_cell": {"Cr": 11, "Fe": 57, "Nb": 19, "Sc": 11}, "structure": {"method": "A learned potential's quench, relaxed in r²SCAN by VASP.", "cubic_cell_side_angstrom": 11.222, "positions_angstrom": {"Cr": [[10.97, 10.47, 5.39], [8.41, 9.7, 1.1], [6.99, 9.55, 6.25], [2.62, 10.41, 5.89], [8.74, 2.12, 9.23], [9.21, 5.63, 6.21], [10.4, 7.3, 7.91], [9.6, 1.29, 6.79], [6.46, 8.79, 11.16], [5.98, 8.74, 2.4], [4.65, 1.43, 0.75]], "Fe": [[0.73, 8.86, 6.81], [8.06, 3.64, 11.14], [8.99, 1.18, 0.6], [10.65, 0.73, 9.75], [6.83, 5.41, 7.18], [1.36, 2.17, 10.1], [2.78, 2.9, 0.77], [10.42, 10.37, 0.17], [3.2, 5.25, 1.62], [8.68, 10.84, 5.23], [5.26, 10.97, 9.93], [10.39, 10.53, 2.61], [7.73, 4.88, 2.32], [5.6, 7.67, 7.18], [6.57, 6.96, 9.32], [5.03, 0.21, 5.62], [8.01, 10.83, 10.13], [2.92, 0.89, 2.21], [8.83, 3.78, 4.22], [3.2, 7.85, 6.69], [10.51, 3.33, 10.51], [3.18, 1.4, 4.77], [6.54, 11.17, 0.94], [10.63, 3.57, 5.91], [0.11, 2.51, 8.09], [4.48, 2.46, 9.69], [7.97, 0.2, 2.87], [8.14, 3.35, 6.97], [6.75, 9.36, 8.71], [4.67, 9.96, 7.44], [3.75, 10.23, 3.53], [7.92, 7.29, 1.77], [0.62, 11.17, 7.83], [0.92, 1.45, 5.88], [3.61, 7.86, 2.4], [1.38, 6.82, 2.67], [2.42, 9.74, 8.41], [9.38, 5.51, 0.59], [2.23, 8.57, 4.42], [4.94, 5.85, 5.76], [8.06, 7.56, 7.52], [6.57, 3.63, 9.05], [1.76, 7.09, 8.47], [5.3, 0.72, 3.05], [0.01, 8.47, 3.89], [6.75, 4.53, 4.83], [2.89, 5.54, 7.15], [9.78, 3.35, 1.78], [6.36, 10.18, 4.09], [0.21, 4.87, 7.82], [7.07, 5.92, 0.09], [9.62, 8.21, 5.81], [4.84, 6.9, 0.45], [1.26, 0.17, 3.75], [4.75, 8.26, 4.79], [4.27, 9.98, 0.95], [6.65, 1.77, 10.55]], "Nb": [[0.42, 1.36, 1.19], [11.16, 6.13, 10.09], [4.78, 5.54, 8.78], [5.25, 4.11, 0.3], [7.08, 2.48, 2.03], [8.85, 7.99, 10.14], [0.7, 4.72, 1.04], [2.2, 7.16, 0.13], [2.06, 3.61, 6.2], [8.77, 5.15, 8.96], [8.75, 8.88, 3.61], [3.06, 5.9, 4.27], [10.65, 7.79, 1.2], [9.36, 10.03, 7.94], [7.2, 7.01, 4.91], [2.49, 0.07, 10.57], [5.53, 6.01, 2.76], [6.73, 0.75, 7.89], [0.43, 9.07, 9.75]], "Sc": [[1.28, 3.33, 3.44], [5.08, 3.25, 6.71], [10.06, 1.6, 3.86], [1.6, 9.66, 1.75], [10.01, 5.88, 3.4], [4.4, 3.31, 3.3], [4.19, 8.43, 9.6], [0.7, 6.42, 5.68], [2.39, 4.42, 9.68], [7.08, 1.79, 4.96], [3.14, 1.17, 7.84]]}}, "density": {"method": "The volume that VASP's r²SCAN gave after the learned potential's quench.", "known_error": "Against 31 measured amorphous metals it was 3% high on average, and its root-mean-square error in a change was 9%.", "g_per_cm3": 7.07}}